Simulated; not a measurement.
{"material": "SnSe₂ on PbI₂", "family": "stacked monolayers of unlike semiconductors", "design": {"first": "PbI2", "second": "SnSe2"}, "what": "The band offsets of one monolayer on another. The barrier for an electron is the second sheet's conduction edge less the first's, and for a hole the first's valence edge less the second's. Where a sheet's two faces are of different elements, the one named last faces the other sheet. A polar sheet's free structure may be given either way up. No sheet's stability was tested. Structures are Cartesian, in Å.", "method": "The programs are VASP 6.6.1 (our patched build r9) and our DFT code, both without spin polarisation. Each free sheet is relaxed in r²SCAN+rVV10 in VASP, within its structure type, after a rough relaxation in PBEsol. Its band edges against the vacuum are from HSE06 in VASP, plus a shift by spin–orbit coupling. Its r²SCAN edges, which are given for comparison, are also VASP's, without the coupling. For PbI₂, the spin–orbit shift is the difference between HSE06's bands with and without the coupling, in our DFT code. That sheet's bands are then interpolated onto a finer k-mesh, with the help of r²SCAN's bands with the coupling, also from our DFT code. For SnSe₂, the spin–orbit shift is from r²SCAN in VASP. A slightly strained common cell gives the spacing, the binding and the dipole that joining makes, which is added to the offsets. The stack is relaxed in r²SCAN+rVV10 in VASP, with no dipole correction. Its binding and dipole are from single points in r²SCAN+rVV10 in our DFT code, with a dipole correction and without spin–orbit coupling. The common cell stands for a twisted or incommensurate stack, on which the spacing and binding depend. The sheets' mixing of states and screening of each other are left out, as are excitons, and an alloy is one ordered cell. The check against measurements used only VASP, with spin–orbit shifts from r²SCAN, so the steps in our DFT code are untested against measurement.", "check_against_measurements": {"summary": "No barrier for electrons was scored against a measurement in this family. Five between dichalcogenides of Mo, W or Pt were missed by 0.07 eV on average (Baranowski 2017, Li 2021, Catanzaro 2023, Zhao 2024, Zhang 2025). The one that was found for another sheet, from MoS₂ into BN, is converted from two measurements for holes that disagree (Xing 2020, Huberich 2026), and the calculation is 1.3 eV under their mean. The barrier for holes failed its check, mostly through doubtful measurements that it missed by up to 2.8 eV, as from WSe₂ into SnS₂ (Zribi 2019). It was 0.4 to 0.5 eV too small into BN from three dichalcogenides (Ulstrup 2019, Sushko 2020, Magorrian 2022), and 0.4 too large from MoSe₂ into PbI₂ (Xiao 2020). From WS₂ into GaS it is 0.97 eV, against 0.58 for stoichiometric GaS and 0.92 for a sulphur-poor film (Lu 2021). The least change below is a guess from those misses. No binding energy was checked.", "properties": {"barrier for electrons": {"bar": "unchecked", "least_change_taken_as_resolved": "0.6 eV"}}, "failed": {"barrier for holes": "an error in a change of 1.12 eV, against a bar of 0.35 and 1.07 for predicting no change, mostly through three doubtful measurements among nine"}}, "first": {"name": "PbI2", "formula": "PbI2", "structure_type": "octahedra, like CdI₂", "edges_against_the_facing_vacuum_eV": {"r2SCAN": {"valence": -6.648, "conduction": -3.652}, "HSE06": {"valence": -6.923, "conduction": -3.611}, "HSE06_with_spin_orbit_shift": {"valence": -6.747, "conduction": -4.297}}, "edges_in_this_cell's_zone": ["0.29 Å⁻¹ from Γ", "Γ"], "gap_eV": 2.45, "least_direct_gap_eV": 2.702, "vacuum_rise_from_far_to_facing_side_eV": 0.0, "before_relaxing": {"symbols": ["I", "Pb", "I"], "cell": [[4.4902, 0.0, 0.0], [-2.2451, 3.888627, 0.0], [0.0, 0.0, 17.543427]], "positions": [[0.0, 2.592418, 7.0], [0.0, 0.0, 8.771713], [2.2451, 1.296209, 10.543427]]}, "relaxed": {"symbols": ["I", "Pb", "I"], "cell": [[4.564774, 0.0, 0.0], [-2.282387, 3.95321, 0.0], [0.0, 0.0, 17.767776]], "positions": [[-0.0, 2.635473, 7.0], [-0.0, 0.0, 8.883888], [2.282387, 1.317737, 10.767776]]}}, "second": {"name": "SnSe2", "formula": "SnSe2", "structure_type": "octahedra, like CdI₂", "edges_against_the_facing_vacuum_eV": {"r2SCAN": {"valence": -6.34, "conduction": -5.214}, "HSE06": {"valence": -6.574, "conduction": -5.08}, "HSE06_with_spin_orbit_shift": {"valence": -6.52, "conduction": -5.068}}, "edges_in_this_cell's_zone": ["Γ", "M"], "gap_eV": 1.452, "least_direct_gap_eV": 1.83, "vacuum_rise_from_far_to_facing_side_eV": -0.0, "before_relaxing": {"symbols": ["Se", "Sn", "Se"], "cell": [[3.7037, 0.0, 0.0], [-1.85185, 3.207498, 0.0], [0.0, 0.0, 16.922763]], "positions": [[-0.0, 2.138332, 7.0], [0.0, 0.0, 8.461381], [1.85185, 1.069166, 9.922763]]}, "relaxed": {"symbols": ["Se", "Sn", "Se"], "cell": [[3.819432, 0.0, 0.0], [-1.909716, 3.307725, 0.0], [0.0, 0.0, 17.158352]], "positions": [[-0.0, 2.20515, 7.0], [-0.0, 0.0, 8.579176], [1.909716, 1.102575, 10.158352]]}}, "alignment": "type I, with both carriers lowest in SnSe₂", "barriers_from_first_into_second_eV": {"electron": -0.693, "hole": -0.305}, "stack": {"principal_strains": [[-0.0168, -0.0168], [0.0177, 0.0177]], "spacing_A": 3.579, "rigid_binding_meV_per_A2": 10.15, "rise_of_second_sheet_by_the_dipole_eV": 0.078, "before_relaxing": {"symbols": ["I", "Pb", "I", "I", "Pb", "I", "I", "Pb", "I", "Se", "Sn", "Se", "Se", "Sn", "Se", "Se", "Sn", "Se", "Se", "Sn", "Se"], "cell": [[7.773793, 0.0, 0.0], [-3.886896, 6.732303, 0.0], [0.0, 0.0, 24.400128]], "positions": [[2.591264, 4.488202, 7.0], [0.0, 4.488202, 8.883888], [1.295633, 2.244101, 10.767776], [2.591264, 0.0, 7.0], [0.0, 0.0, 8.883888], [-2.591264, 4.488202, 10.767776], [-1.295632, 2.244101, 7.0], [3.886897, 2.244101, 8.883888], [5.182529, 0.0, 10.767776], [0.31, 2.414101, 17.400128], [-1.633448, 3.536151, 15.820952], [6.140345, 1.29205, 14.241776], [4.196897, 2.414101, 17.400128], [2.253448, 3.536151, 15.820952], [2.253448, 1.29205, 14.241776], [-1.633448, 5.780252, 17.400128], [0.31, 0.17, 15.820952], [4.196897, 4.658202, 14.241776], [2.253448, 5.780252, 17.400128], [4.196897, 0.17, 15.820952], [0.31, 4.658202, 14.241776]]}, "relaxed": {"symbols": ["I", "Pb", "I", "I", "Pb", "I", "I", "Pb", "I", "Se", "Sn", "Se", "Se", "Sn", "Se", "Se", "Sn", "Se", "Se", "Sn", "Se"], "cell": [[7.773793, 0.0, 0.0], [-3.886896, 6.732303, 0.0], [0.0, 0.0, 24.544515]], "positions": [[2.596812, 4.488474, 7.0], [0.000867, 4.488973, 8.927394], [1.284232, 2.255346, 10.851663], [2.588426, 0.004662, 7.000104], [-0.000913, 0.001749, 8.925152], [-2.572467, 4.486485, 10.838992], [-1.297708, 2.240755, 7.000568], [3.887208, 2.24322, 8.921825], [5.176298, -0.007679, 10.858838], [0.316939, 2.413698, 17.544256], [-1.632038, 3.536154, 15.986378], [6.147644, 1.303432, 14.426298], [4.200142, 2.412582, 17.543404], [2.250853, 3.536098, 15.988296], [2.263802, 1.278493, 14.432247], [-1.631935, 5.774365, 17.543951], [0.309425, 0.171297, 15.990745], [4.177224, 4.661784, 14.438929], [2.247421, 5.784811, 17.544515], [4.197644, 0.169023, 15.98471], [0.305298, 4.654698, 14.41899]]}}, "run_times": ["HSE06 bands of a free sheet in our DFT code, on 12×12 k-points (3 atoms): 80 s on 16 vCPUs (Intel Xeon).", "HSE06 bands of a free sheet with spin–orbit coupling in our DFT code, on 12×12 k-points (3 atoms): 552 s on 16 vCPUs (Intel Xeon).", "r²SCAN bands of a free sheet with spin–orbit coupling in our DFT code, on 24×24 k-points (3 atoms): 36 s on 16 vCPUs (Intel Xeon).", "single point in r²SCAN+rVV10, in our DFT code, 3 runs (9 to 21 atoms): 8 to 34 s each on 8 vCPUs (AMD EPYC, Intel Xeon)."]}